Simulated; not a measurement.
{"guest": "Cu", "face": "W(100)", "about": "Cu in place of W, from the face inwards. That bears on whether it gathers at the face of a growing film of W, or is buried in it.", "method": "Plane-wave PAW DFT in VASP 6.6.1, with its usual datasets at 450 eV. rev-vdW-DF2 made the structures, from the proposals of the learned potential PET-MAD. RPBE, BEEF-vdW and r²SCAN+rVV10 are single points on those, with all lengths scaled to each one's own lattice. The face is an ideal one, in a small cell with no other defect, and energies are electronic unless they say otherwise. The slab is W56, 9.4 Å thick with its lowest 16 atoms held, in a cell of 0.81 nm² by 23 Å. Its k-mesh is 3×3 for structures and 4×4 shifted for energies, which are extrapolated from a Gaussian smearing of 0.2 eV, and have a dipole correction. The slab's runs have no spin, and each state was tested for a magnet from one start in rev-vdW-DF2. Against rev-vdW-DF2's, lengths are +0.8% in RPBE, +0.5% in BEEF-vdW, -0.1% in r²SCAN+rVV10. The guest is counted from solid Cu, and the atom that it replaces from solid W.", "search": "One W atom was replaced in each of 4 of its planes. At each site, PET-MAD relaxed 32 starts up to 1.5 Å off the site, and DFT the lowest one or two that stayed within 2.4 Å of it and left the other atoms on theirs. Any structure in which whole planes of the film had slid was set aside, even if lower, since these values are for the unfaulted film. The guest may be lower between the atoms, on top of the face, or where a neighbour has filled the site, none of which is sought here, and nor is any barrier.", "known_errors": ["Our check against measurements, mostly quoted ones, had only lone atoms in pure metals, with no halogen and only two on a lattice site. It added the interstitials' zero-point energies. For the deepest H's energy against the enthalpy of solution in the bulk, in 14 cases (H), rev-vdW-DF2 was off by a mean 0.11 eV (24% of their mean size), and by 21% in the changes between them, which met our mark. The first figure is 42% in RPBE, 52% in BEEF-vdW and 23% in r²SCAN+rVV10. For the face's state against the deepest, beside the enthalpy of segregation, in 15 cases (C, S, Si and H), rev-vdW-DF2 was off by a mean 0.29 eV (23% of their mean size), and by 56% in the changes between them, which missed our mark. The first figure is 25% in RPBE, 25% in BEEF-vdW and 30% in r²SCAN+rVV10. Those on a lattice site were off by 0.70 eV (50%) and 0.75 eV (79%), against measurements that we had marked beforehand as weak.", "In random samples, the differences between a case's states and tops moved by a mean 0.01 eV (1% of their mean size) and at most 0.10 eV, in 174 cases, with two more k-points each way in rev-vdW-DF2. Lone atoms' formation energies then moved by a mean 0.01 eV (1% of their mean size) and at most 0.14 eV, in 171 cases. The Bader charges' grid wasn't tested.", "Our DFT code, a second code with its own datasets, differed on the energies between states and tops by a mean 0.02 eV (1% of their mean size) and at most 0.14 eV, in 122 cases, and in r²SCAN+rVV10 by a mean 0.02 eV (1% of their mean size) and at most 0.15 eV, in 122 cases. It didn't repeat the formation energies.", "On lattice sites, a larger slab moved those differences in rev-vdW-DF2 by a mean 0.11 eV (13% of their mean size) and at most 0.53 eV, in 18 cases, and the formation energies by a mean 0.09 eV (5% of their mean size) and at most 0.59 eV, in 20 cases.", "Between the atoms, a larger slab moved those differences in rev-vdW-DF2 by a mean 0.08 eV (4% of their mean size) and at most 0.37 eV, in 9 cases, and the formation energies by a mean 0.05 eV (4% of their mean size) and at most 0.20 eV, in 9 cases.", "With three times the starts, on the same potential, 1 of 119 states and 1 of 15 tops were new or over 0.05 eV lower."], "sites": [{"site_under_the_outermost_atoms_Å": 0.0, "the_guest_lies": "in the site", "formation_energy_eV": {"rev-vdW-DF2": -0.55, "RPBE": -0.5, "BEEF-vdW": -0.52, "r²SCAN+rVV10": -0.3, "range": "0.25 eV, 53% of their mean size", "signs": "agree"}, "energy_over_that_at_4.6_Å_eV": {"rev-vdW-DF2": -2.2, "RPBE": -2.13, "BEEF-vdW": -2.21, "r²SCAN+rVV10": -2.07, "range": "0.14 eV, 7% of their mean size", "signs": "agree"}, "in_rev-vdW-DF2": {"move_off_the_site_Å": 0.26, "height_over_the_clean_face's_outermost_atoms_Å": -0.07, "nearest_neighbours_Å": {"W": [2.65, 2.65, 2.65, 2.65, 2.99, 3.17, 3.17, 3.17, 3.17]}, "bader_charge_e": -0.25, "largest_move_of_a_film_atom_Å": 0.27, "it_and_its_neighbours_Å": "Cu 0.00 0.00 -0.07; W 0.00 -2.26 -1.45; W 2.26 0.00 -1.45; W -2.26 0.00 -1.46; W 0.00 2.26 -1.46; W 0.00 0.00 -3.05; W 2.24 -2.24 -0.08; W 2.24 2.24 -0.08; W -2.24 -2.24 -0.08; W -2.24 2.24 -0.08"}}, {"site_under_the_outermost_atoms_Å": 1.5, "the_guest_lies": "in the site", "formation_energy_eV": {"rev-vdW-DF2": 1.41, "RPBE": 1.45, "BEEF-vdW": 1.48, "r²SCAN+rVV10": 1.56, "range": "0.15 eV, 10% of their mean size", "signs": "agree"}, "energy_over_that_at_4.6_Å_eV": {"rev-vdW-DF2": -0.24, "RPBE": -0.18, "BEEF-vdW": -0.21, "r²SCAN+rVV10": -0.21, "range": "0.06 eV, 29% of their mean size", "signs": "agree"}, "in_rev-vdW-DF2": {"move_off_the_site_Å": 0.19, "height_over_the_clean_face's_outermost_atoms_Å": -1.59, "nearest_neighbours_Å": {"W": [2.58, 2.58, 2.71, 2.71, 2.71, 2.71, 2.77, 2.84, 2.96, 2.96, 3.03]}, "bader_charge_e": -0.28, "largest_move_of_a_film_atom_Å": 0.12, "it_and_its_neighbours_Å": "Cu 0.00 0.00 -1.59; W 2.10 0.00 -0.09; W -2.10 0.00 -3.10; W 0.42 2.19 -0.05; W 0.42 -2.19 -0.05; W 0.22 -2.26 -3.08; W 0.22 2.26 -3.08; W -2.28 0.00 -0.01; W 2.43 0.00 -3.07; W -1.97 -2.21 -1.48; W -1.97 2.21 -1.48; W 0.19 0.00 -4.61"}}, {"site_under_the_outermost_atoms_Å": 3.1, "the_guest_lies": "in the site", "formation_energy_eV": {"rev-vdW-DF2": 1.54, "RPBE": 1.51, "BEEF-vdW": 1.58, "r²SCAN+rVV10": 1.69, "range": "0.18 eV, 11% of their mean size", "signs": "agree"}, "energy_over_that_at_4.6_Å_eV": {"rev-vdW-DF2": -0.1, "RPBE": -0.11, "BEEF-vdW": -0.11, "r²SCAN+rVV10": -0.08, "range": "0.03 eV, of values near zero", "signs": "agree"}, "in_rev-vdW-DF2": {"move_off_the_site_Å": 0.08, "height_over_the_clean_face's_outermost_atoms_Å": -3.14, "nearest_neighbours_Å": {"W": [2.67, 2.71, 2.71, 2.75, 2.78, 2.78, 2.78, 2.79, 3.05, 3.08, 3.09, 3.09, 3.22, 3.22]}, "bader_charge_e": -0.2, "largest_move_of_a_film_atom_Å": 0.07, "it_and_its_neighbours_Å": "Cu 0.00 0.00 -3.14; W 2.20 0.00 -4.66; W -0.06 -2.25 -4.65; W -0.06 2.25 -4.65; W -2.31 0.00 -4.64; W -0.10 -2.23 -1.49; W -0.10 2.23 -1.49; W -2.23 0.00 -1.48; W 2.24 0.00 -1.47; W -0.06 0.00 -6.20; W 0.16 0.00 -0.06; W 2.16 -2.22 -3.09; W 2.16 2.22 -3.09; W -2.31 -2.24 -3.09; W -2.31 2.24 -3.09"}}, {"site_under_the_outermost_atoms_Å": 4.6, "the_guest_lies": "in the site", "formation_energy_eV": {"rev-vdW-DF2": 1.65, "RPBE": 1.63, "BEEF-vdW": 1.69, "r²SCAN+rVV10": 1.77, "range": "0.14 eV, 8% of their mean size", "signs": "agree"}, "in_rev-vdW-DF2": {"move_off_the_site_Å": 0.03, "height_over_the_clean_face's_outermost_atoms_Å": -4.67, "nearest_neighbours_Å": {"W": [2.73, 2.74, 2.74, 2.75, 2.75, 2.75, 2.75, 2.75, 3.12, 3.13, 3.13, 3.13, 3.16, 3.16]}, "bader_charge_e": -0.23, "largest_move_of_a_film_atom_Å": 0.08, "it_and_its_neighbours_Å": "Cu 0.00 0.00 -4.67; W -2.23 0.00 -6.25; W 0.02 -2.24 -6.25; W 0.02 2.24 -6.25; W 2.24 0.00 -3.08; W -2.25 0.00 -3.09; W 0.04 2.25 -3.09; W 2.26 0.00 -6.24; W 0.04 -2.25 -3.09; W -0.02 0.00 -1.55; W -2.20 -2.22 -4.66; W -2.20 2.22 -4.66; W 0.02 0.00 -7.81; W 2.25 -2.23 -4.66; W 2.25 2.23 -4.66"}}], "doubts": ["Some of these results are doubtful; see the notes after them."], "notes_on_the_results": {"doubts": ["The state at 0.0 Å has a whole plane of the film shifted sideways by 0.3 Å, so its energy may depend on the slab's size."]}, "run_times": ["rev-vdW-DF2 single points on a crystal at several volumes in VASP, 2 runs (1 atoms): 403 to 406 s each on 16 vCPUs (AMD EPYC).", "RPBE single points on a crystal at several volumes in VASP, 2 runs (1 atoms): 21 to 24 s each on 16 vCPUs (AMD EPYC).", "BEEF-vdW single points on a crystal at several volumes in VASP, 2 runs (1 atoms): 228 to 333 s each on 16 vCPUs (AMD EPYC, Intel Xeon).", "r²SCAN+rVV10 single points on a crystal at several volumes in VASP, 2 runs (1 atoms): 81 to 94 s each on 16 vCPUs (AMD EPYC).", "a search with the learned potential PET-MAD, 5 runs (56 atoms): 46 to 100 s each on 16 vCPUs (AMD EPYC).", "rev-vdW-DF2 relaxation of a slab in VASP, with the learned potential PET-MAD choosing the steps, 7 runs (56 atoms): 1,176 to 2,569 s each on 16 vCPUs (AMD EPYC, Intel Xeon).", "rev-vdW-DF2 single point on a slab in VASP, with Bader's charges by critic2, 5 runs (56 atoms): 825 to 1,120 s each on 16 vCPUs (AMD EPYC).", "RPBE, BEEF-vdW and r²SCAN+rVV10 single points on a slab in VASP, 5 runs (56 atoms): 3,014 to 5,735 s each on 16 vCPUs (AMD EPYC, Intel Xeon).", "rev-vdW-DF2 test for spin in VASP, 5 runs (56 atoms): 2,048 to 3,093 s each on 16 vCPUs (AMD EPYC, Intel Xeon)."]}